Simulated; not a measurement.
{"formula": "Ho2Cu(SO4)2(TeO3)2", "space_group": "P-1", "property": "magnetic ground state among collinear orders", "method": {"name": "r²SCAN", "program": "our DFT code", "known_error": "On insulators without a U in our tests, it told rightly whether a magnet has a net moment or is an antiferromagnet in 124 of 135, missed measured ordered moments by 0.4 μB on average, and gave an order to 9 of 22 that really have none. Its competing phases and elements may have used one too. Put on one zero, their energies agreed within 0.13 meV per atom in nine of ten, but about one magnetic run in fifty ended in another state."}, "notes": ["The moments are spins alone, and a site's is that within a sphere whose radius is about 0.4 of its atom's shortest bond.", "A label such as O5 counts that element's sites, in the structure's order.", "The values with spin–orbit coupling rest on a further run, with no atom moved and the spins started along c. All the others leave it out. That run, and the one without it on the same k-points, are VASP's in r²SCAN, since our DFT code can't add it with our PAW files that hold 4f electrons in the core. VASP's hold them there too.", "Ho is calculated as trivalent, with its 4f electrons held in the core, so their moment and levels are left out. Its PAW file is pslibrary's, regenerated with an added f projector that was set by agreement with VASP.", "The ground state's values with spin–orbit coupling are our DFT code's without it, plus the changes that VASP finds in r²SCAN, since our DFT code can't add it with our PAW files that hold 4f electrons in the core."], "caution": "Some of these results are doubtful; see the notes after them.", "structure": {"cell": {"a": 5.149, "b": 7.81, "c": 8.092, "alpha": 62.42, "beta": 74.06, "gamma": 85.23}, "sites": [["Ho", "2i", 0.0658, 0.2504, 0.5209], ["Cu", "1a", 0, 0, 0], ["Te", "2i", 0.4929, 0.7266, 0.1539], ["S", "2i", 0.2576, 0.7463, 0.7497], ["O", "2i", 0.1484, 0.584, 0.7374], ["O", "2i", 0.1423, 0.7427, 0.9374], ["O", "2i", 0.1761, 0.9219, 0.5929], ["O", "2i", 0.2521, 0.5586, 0.3896], ["O", "2i", 0.252, 0.9275, 0.158], ["O", "2i", 0.2708, 0.187, 0.7547], ["O", "2i", 0.4457, 0.26, 0.288]], "relaxed_in": "r²SCAN", "starting_structure": "a measured one from the Crystallography Open Database"}, "values": {"magnetic_order_without_4f_moments": "antiferromagnetic", "kind_of_order_is_decided_in_this_method": true, "net_moment_without_4f_moments_μB_per_formula_unit": 0.0, "site_moments_without_4f_moments_μB": {"Cu": [0.69, -0.69], "O5": [0.07, -0.07], "O6": [0.06, -0.06]}, "with_spin_orbit": {"sizes_of_spin_moments_without_4f_moments_μB": {"Cu": 0.68}}, "without_it_on_the_same_k_points": {"sizes_of_spin_moments_without_4f_moments_μB": {"Cu": 0.69}}, "list_of_orders": [{"order": "the ground state's order (spins opposed in all of the Cu–Cu pairs at 5.15 Å, none at 7.81 Å and none at 8.09 Å)", "energy_meV_per_magnetic_atom": -2.9}, {"order": "spins opposed in all of the Cu–Cu pairs at 5.15 Å, all at 7.81 Å and all at 8.09 Å", "energy_meV_per_magnetic_atom": -2.9}, {"order": "spins opposed in all of the Cu–Cu pairs at 5.15 Å, all at 7.81 Å and none at 8.09 Å", "energy_meV_per_magnetic_atom": -2.9}, {"order": "spins opposed in all of the Cu–Cu pairs at 5.15 Å, none at 7.81 Å and all at 8.09 Å", "energy_meV_per_magnetic_atom": -2.9}, {"order": "parallel spins", "energy_meV_per_magnetic_atom": 0}]}, "ground_state": {"method": "r²SCAN", "program": "our DFT code", "energy_above_hull_meV_per_atom": 0}, "notes_on_the_results": {"notes": ["By their coarse meshes of k-points, the list's energies can be several meV off.", "Spins are opposed in all of the Cu–Cu pairs at 5.15 Å. The spins form alternating (100) layers, 4.9 Å apart.", "This is the lowest state found from nine collinear starts. The list's distances and energies, per Cu, are from rougher runs with fewer k-points, on the structure relaxed from parallel spins. With the full k-points, and relaxed only where that promised a gain, this state lies 2.9 meV per Cu below parallel spins. Relaxing this order promised next to no gain, so its structure is the one to which the parallel start relaxed. The list leaves out further states, from 0.0 up.", "Without a U, the gap in r²SCAN of a compound with moments on an open d shell can be several times too narrow."]}}